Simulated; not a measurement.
{"formula": "Ti8MnSn2", "space_group": "Immm", "property": "electric field gradients and quadrupole couplings", "method": {"name": "r²SCAN", "program": "dft", "known_error": "In our tests on 74 crystals, none a known magnet or with a U, 83 quadrupole couplings lay typically 10% from the measured ones, but small ones can be far off, and in four salts with nearly degenerate d orbitals Fe's Mössbauer splittings were mostly 1.6 to 3 times too large."}, "notes": ["The gradients are for atoms at rest. Vzz is the tensor's principal value of largest size. A coupling is the size of eQVzz/h, for the isotope's tabulated quadrupole moment Q (Stone, IAEA, INDC(NDS)-0833, 2021). A site's number counts its element's sites in the structure's order.", "Spin–orbit coupling is left out, which can move the gradients at and beside Sn. In our tests it moved some heavy elements' by next to nothing, and Bi's in Bi₂Se₃ by over half.", "The gradients are those of the magnetic state, whose order, uneven filling of the orbitals or slight distortion can give a site a gradient or an asymmetry that the structure's symmetry forbids. Where it makes a site's atoms differ, the largest is given. An NQR line leaves out the hyperfine field of that order, which would split it.", "The remaining notes are on the crystal's structure and ground state.", "r²SCAN can give a metal moments that are too large, or that the real one lacks, and can choose the wrong order."], "caution": "Some of these results are doubtful; see the notes after them.", "structure": {"cell": {"a": 4.688, "b": 6.147, "c": 13.325}, "sites": [["Ti", "4g", 0, 0.2558, 0], ["Ti", "4i", 0, 0, 0.172], ["Ti", "8l", 0, 0.2388, 0.3755], ["Mn", "2b", 0, 0.5, 0.5], ["Sn", "4j", 0.5, 0, 0.311]], "relaxed_in": "r²SCAN", "starting_structure": "a calculated one from the Alexandria database"}, "values": {"sites": {"Ti1": {"Vzz_1e21_V_per_m2": 2.07, "asymmetry": 0.58, "isotope": "49Ti", "quadrupole_coupling_size_MHz": 12.3, "highest_NQR_line_MHz": 2.55}, "Ti2": {"Vzz_1e21_V_per_m2": 1.87, "asymmetry": 0.49, "isotope": "49Ti", "quadrupole_coupling_size_MHz": 11.2, "highest_NQR_line_MHz": 2.34}, "Ti3": {"Vzz_1e21_V_per_m2": 3.94, "asymmetry": 0.55, "isotope": "49Ti", "quadrupole_coupling_size_MHz": 23.5, "highest_NQR_line_MHz": 4.88}, "Mn": {"Vzz_1e21_V_per_m2": 5.93, "asymmetry": 0.27, "Vzz_axis": "along c", "isotope": "55Mn", "quadrupole_coupling_size_MHz": 47.3, "highest_NQR_line_MHz": 14.0}, "Sn": {"Vzz_1e21_V_per_m2": 4.31, "asymmetry": 0.82}}}, "ground_state": {"method": "r²SCAN", "program": "dft", "energy_above_hull_meV_per_atom": 48, "magnetic_order": "antiferromagnetic"}, "notes_on_the_results": {"notes": ["By Löwdin's projections, Mn's d orbitals hold 6.02 electrons, and dxy + dx²−y² − (dxz + dyz)/2 − dz² is −0.03, with z along the axis of Vzz. These counts move charge from anions to cations, so they compare only between sites with like neighbours, and to about 0.03 electron. A positive imbalance makes Vzz more positive, but uneven p orbitals, which aren't counted, often outweigh it.", "At Ti1, Ti2, Ti3 and Sn, a coarser mesh of k-points may change the gradient by up to a quarter, or by 0.04 × 10²¹ V/m² where it is small.", "Where the asymmetry is near 1, Vzz's sign and axis say little."]}, "run_times": {"this_property": ["r²SCAN single point with electric field gradients, 2 runs (22 atoms, spin-polarised): 2.1 min (240 k-points) and 3.4 min (504 k-points) on 16 vCPUs (AMD EPYC).", "r²SCAN single point (22 atoms, 240 k-points, spin-polarised): 2.8 min on 16 vCPUs (AMD EPYC).", "Together these used 2.2 vCPU-hours."]}}